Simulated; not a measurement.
{"formula": "CdGaSbS", "space_group": "R3m", "property": "Seebeck coefficient against doping and temperature", "of": {"carriers": "holes"}, "method": {"name": "Boltzmann equation at a constant relaxation time, on r²SCAN's bands with spin–orbit coupling and without rVV10", "program": "The DFT code and BoltzTraP2 26.3.1", "known_error": "In our tests on 18 doped crystals with gaps under 1 eV in r²SCAN, it missed 76 measured coefficients by 24 μV/K in the median, and nine in ten by under 100."}, "notes": ["BoltzTraP2 interpolated the bands from 166 k-points that symmetry leaves distinct, and misses further points near the edges by about 1 meV.", "The undoped values hang on the gap, and the coefficient above all on the assumption that electrons and holes have the same relaxation time. At 300 K they hold only for a perfect crystal, since a real one's defects can outnumber so few carriers.", "Each mass is that of one parabolic band with as many holes and the same conductivity or Seebeck coefficient. Those are of the holes alone, and count the undoped crystal's own among them.", "While one sign of carrier conducts, the coefficient depends on how the relaxation time changes with energy, and not on its length. The second set of values has scattering in proportion to the density of states, which in doped crystals missed measurements by more, nearly always falling short, and sometimes had the wrong sign.", "Doping only moves the Fermi level in the static crystal's bands, which is crude at 10²¹ per cm³. Phonon drag and polarons are left out, and whether the crystal can be so doped or so heated isn't calculated.", "The remaining notes are on the crystal's structure and ground state.", "Without spin–orbit coupling, a narrow gap in r²SCAN+rVV10 of a compound of Sb, Te, Hg or Tl can be too wide as well as too narrow.", "With spin–orbit coupling a gap in r²SCAN+rVV10 is usually too narrow, so it needn't be nearer the real one than the gap without."], "caution": "Some of these results are doubtful; see the notes after them.", "values": {"net_doping_per_cm3": [1e+18, 1e+19, 1e+20, 1e+21], "seebeck_coefficient_microvolt_per_K": {"300 K": [324, 152, 58, null], "600 K": [376, 252, 110, null], "900 K": [55, 290, 158, null]}, "seebeck_coefficient_with_scattering_by_density_of_states_microvolt_per_K": {"300 K": [250, 83, 8, null], "600 K": [179, 163, 33, null], "900 K": [-161, 129, 68, null]}, "seebeck_coefficient_by_axis_microvolt_per_K": {"a": {"300 K": [324, 151, 58, null], "600 K": [400, 252, 110, null], "900 K": [162, 303, 158, null]}, "c": {"300 K": [334, 158, 47, null], "600 K": [-98, 240, 103, null], "900 K": [-340, -19, 149, null]}}, "conductivity_over_relaxation_time_1e18_per_ohm_m_s": {"300 K": [0.16, 1.4, 8.3, null], "600 K": [0.13, 1.1, 7.5, null], "900 K": [0.34, 0.89, 6.7, null]}, "conductivity_over_relaxation_time_by_axis_1e18_per_ohm_m_s": {"a": {"300 K": [0.23, 2.0, 12, null], "600 K": [0.18, 1.6, 11, null], "900 K": [0.4, 1.3, 9.9, null]}, "c": {"300 K": [0.011, 0.1, 0.6, null], "600 K": [0.018, 0.08, 0.54, null], "900 K": [0.22, 0.1, 0.48, null]}}, "undoped_seebeck_coefficient_microvolt_per_K": {"300 K": -52, "600 K": -51, "900 K": -52}, "undoped_seebeck_coefficient_with_scattering_by_density_of_states_microvolt_per_K": {"300 K": -419, "600 K": -255, "900 K": -194}, "undoped_seebeck_coefficient_by_axis_microvolt_per_K": {"a": {"300 K": 140, "600 K": 81, "900 K": 57}, "c": {"300 K": -694, "600 K": -427, "900 K": -336}}, "undoped_conductivity_over_relaxation_time_1e18_per_ohm_m_s": {"300 K": 0.00066, "600 K": 0.06, "900 K": 0.35}, "undoped_conductivity_over_relaxation_time_by_axis_1e18_per_ohm_m_s": {"a": {"300 K": 0.00077, "600 K": 0.067, "900 K": 0.38}, "c": {"300 K": 0.00046, "600 K": 0.047, "900 K": 0.29}}, "undoped_carriers_of_each_sign_per_cm3": {"300 K": 1700000000000000.0, "600 K": 2.1e+17, "900 K": 1.5e+18}, "fermi_level_below_the_valence_band_top_eV": {"300 K": [-0.03, 0.04, 0.19, null], "600 K": [-0.13, -0.01, 0.16, null], "900 K": [-0.21, -0.09, 0.13, null]}, "conductivity_mass_in_electron_masses": {"300 K": [0.18, 0.2, 0.34, null], "600 K": [0.25, 0.27, 0.37, null], "900 K": [0.33, 0.34, 0.42, null]}, "seebeck_mass_in_electron_masses": {"300 K": [0.27, 0.29, 0.42, null], "600 K": [0.33, 0.35, 0.43, null], "900 K": [0.4, 0.41, 0.47, null]}, "highest_power_factor_over_relaxation_time_1e10_W_per_m_K2_s": {"300 K": 3.2, "600 K": 10, "900 K": 21}, "doping_at_that_power_factor_per_cm3": {"300 K": 1e+19, "600 K": 9e+20, "900 K": 9e+20}, "seebeck_coefficient_at_that_power_factor_microvolt_per_K": {"300 K": 136, "600 K": 54, "900 K": 75}, "with_a_coefficient_of_at_least_100_microvolt_per_K": {"highest_power_factor_over_relaxation_time_1e10_W_per_m_K2_s": {"600 K": 9.3, "900 K": 18}, "doping_at_that_power_factor_per_cm3": {"600 K": 6e+19, "900 K": 3e+20}, "seebeck_coefficient_at_that_power_factor_microvolt_per_K": {"600 K": 132, "900 K": 100}}, "gap_of_these_bands_eV": 0.36}, "structure": {"cell": {"a": 4.239, "c": 20.65}, "sites": [["Cd", "3a", 0, 0, 0], ["Ga", "3a", 0, 0, 0.489], ["Sb", "3a", 0, 0, 0.8655], ["S", "3a", 0, 0, 0.3762]], "relaxed_in": "r²SCAN+rVV10", "starting_structure": "a calculated one, made by putting other elements into a structure from the Materials Project or the Crystallography Open Database and relaxing it with the learned potential PET-OMat"}, "ground_state": {"method": "r²SCAN+rVV10", "program": "dft", "energy_above_hull_meV_per_atom": 14, "magnetic_order": "none"}, "notes_on_the_results": {"notes": ["The undoped crystal's own electrons and holes change the coefficient by 10 μV/K or more up to 10¹⁸ per cm³ at 600 K and up to 10¹⁹ at 900 K, and the second set's often at heavier doping and lower temperature too. Those values hang on the gap, and on giving electrons and holes the same relaxation time. r²SCAN usually makes a gap too narrow. HSE06 gives these bands a gap of 0.68 eV.", "The bands have a gap of 0.36 eV, against a gap of 0.56 eV without spin–orbit coupling.", "Within 0.3 eV of their top, the valence bands have maxima at Γ (one valley).", "A null Seebeck coefficient at one doping is where the Fermi level would lie over 0.5 eV beyond the gap, which wasn't calculated.", "The values without an axis are for grains of all orientations side by side. It can conduct under 5% as well along c as it does at best, so the coefficient there is of little use, and a few carriers of the other sign can set it.", "The highest power factor is sought among the dopings of 10¹⁷ to 10²¹ per cm³ that give the coefficient the carriers' own sign, and leave the Fermi level within 0.5 eV of the gap. At 600 and 900 K it is still rising at one of those limits. At 600 and 900 K its coefficient is under 100 μV/K in size, so the carriers' own conduction of heat would leave a poor thermoelectric."]}, "run_times": {"this_property": ["r²SCAN single point, 2 runs (4 atoms): 6 s (108 k-points) and 8 s (392 k-points) on 4 vCPUs (AMD EPYC).", "r²SCAN single point with band energies, 3 runs (4 atoms, 242 k-points): from 6 s (bands at 12 k-points) to 13 s (bands at 150 k-points) on 4 vCPUs (AMD EPYC), summing to 27 s.", "r²SCAN+SOC single point with band energies, 4 runs (4 atoms, 196 k-points): from 18 s (bands at 34 k-points) to 31 s (bands at 48 k-points) on 4 vCPUs (AMD EPYC), summing to 92 s.", "BoltzTraP2, band interpolation and Boltzmann transport (4 atoms, 10 bands, 166 irreducible k-points): 13 s on 4 vCPUs (Intel Xeon).", "BoltzTraP2, band interpolation and search for valleys (4 atoms, 10 bands, 166 irreducible k-points): 13 s on 4 vCPUs (Intel Xeon).", "Together these used 11 vCPU-minutes."]}}